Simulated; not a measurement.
{"material": "amorphous SiO₂/largely crystalline HfO₂ with an oxide layer of La", "family": "dipole layers between amorphous silica and largely crystalline hafnia", "design": {"dopant": "La", "codopant": null, "share": 50}, "added_cations_1e14_per_cm2": {"La": 7.26}, "method": "Learned potentials made this structure. NEP89 quenched the two films, and PET-MAD relaxed them, and then, with every mass set to 25 u, melted the middle of the stack at 5000 K, held it at 3200 K for 4.5 ps, cooled it to 1400 K in 9 ps and then to 100 K, and relaxed it. r²SCAN at 500 eV (PAW, Γ point, dipole correction) then relaxed it for up to 12 steps, towards 0.12 eV/Å. Atoms tagged 0 stayed where the potentials put them, and those tagged 2 moved as one body. The undoped stacks' and crystalline oxides' values were calculated beforehand in the DFT code, with the same PAW files. A threshold shift is the vacuum step of a blank, which is the same stack with a layer of HfO₂, less this stack's.", "check_against_measurements": "This method missed its check: for six elements, differences between mean shifts were 0.32 V off, where 0.25 was allowed and predicting no change gives 0.44. That supports a large change's direction, and not its size. The other quantities are unchecked.", "limits": "There is no silicon channel, gate metal or fixed charge, and the layer was put at the interface by hand. The potentials have no explicit long-range electrostatics. PET-MAD's energies favour large dipoles more than r²SCAN's do, so it probably exaggerates differences between layers. The slab's free faces can set its gap. The melt's height is fixed by an assumed volume for each oxide, which the added thickness mostly repeats.", "note": "This is one small glass. Its step scatters from glass to glass by 0.6 to 1.2 V, depending on the layer, so only the mean of many is a prediction. A state's shares are as the DFT code divides it among the atoms, and another division would give other shares.", "zero_of_the_shifts": "The blank only adds HfO₂ to HfO₂, which should shift nothing, yet its vacuum step lies 0.26 ± 0.05 V from that of the stack with no layer, for an unknown cause. So the zero of these shifts is unsure by about that much, and those from the blank were mostly more negative than the measured ones.", "threshold_shift_of_all_cells_V": {"mean": -0.573, "standard_error": 0.06, "cells": 127, "mean_from_the_stack_with_no_layer": -0.309}, "r2SCAN": {"vacuum_step_hafnia_less_silica_eV": -0.371, "slab_gap_eV": 4.309, "highest_filled_state_shares": {"O": 0.95, "Si": 0.0, "Hf": 0.05, "La": 0.0}, "lowest_empty_state_shares": {"O": 0.58, "Si": 0.26, "Hf": 0.01, "La": 0.15}, "threshold_shift_V": -0.579, "largest_force_left_eV_per_angstrom": 0.063, "dopants": {"La": {"effective_coordination_number": 5.91, "oxygen_bond_angstrom": 2.451, "share_of_its_oxygens_on_Si": 0.44, "share_of_its_oxygens_on_Hf": 0.68}}, "Si_O_Si_bridges": 40, "oxygens_on_one_Si": 15, "O_O_bonds": 0}, "structure_from_the_learned_potentials": {"cell_angstrom": [10.5, 10.5, 29.0], "elements": "O O O O Si O O Si O O O Si O O Si O O Si O O O O O O O O O O Si O Si O Si O O Si O Si O O O O Si O Si O O Si O O Si Si Si O O Si O O O O O Si Si O Si Si O Si Si Si O O O O O O O O O O Hf Hf Hf Hf Hf O Hf O O Hf Hf O O O O O O O O Hf O O O Hf Hf O Hf O O Hf Hf O Hf O O Hf O O O O O O Hf O O Hf Hf Hf O O Hf Hf Hf O Hf O O O O O O O O O O O O O La O O O La O La La O La O O La La La O", "tags": "01000010101100001000110010110110011101110110101010101000111111100011011021212121222121112212122222112212122111122221211112211211211122221111122111111111111111111111", "positions_angstrom": [[1.927, 1.31, 7.471], [9.554, 6.081, 11.798], [3.949, 4.829, 5.7], [0.362, 1.265, 5.35], [1.901, 1.433, 5.838], [4.692, 8.739, 5.216], [7.124, 6.865, 12.056], [2.369, 4.428, 5.83], [6.043, 9.895, 13.11], [0.579, 6.617, 7.273], [10.356, 7.989, 9.675], [6.012, 5.729, 11.591], [9.398, 4.539, 7.051], [5.057, 4.369, 7.9], [8.849, 8.543, 5.895], [2.846, 0.21, 5.323], [0.738, 9.595, 11.71], [0.757, 1.27, 8.587], [10.086, 7.746, 5.174], [2.122, 8.178, 5.694], [8.583, 0.52, 13.357], [0.567, 4.752, 14.296], [7.41, 8.107, 5.262], [7.438, 3.297, 8.276], [5.476, 2.647, 9.886], [5.612, 6.641, 6.509], [4.818, 8.113, 9.551], [2.343, 7.924, 10.306], [5.364, 5.053, 6.469], [8.917, 3.579, 11.308], [0.99, 3.585, 13.202], [6.166, 9.104, 7.334], [8.04, 3.655, 6.799], [0.882, 4.262, 11.728], [10.411, 5.066, 9.388], [9.227, 8.797, 8.898], [9.86, 1.13, 7.783], [4.502, 10.206, 12.688], [10.381, 2.415, 13.499], [0.606, 2.218, 9.816], [2.357, 2.89, 5.276], [9.239, 8.024, 13.69], [8.553, 6.782, 12.889], [6.804, 4.389, 5.988], [10.028, 4.722, 10.957], [1.598, 4.3, 7.285], [3.864, 8.865, 12.073], [5.981, 8.136, 6.026], [7.024, 0.986, 11.28], [1.528, 5.65, 5.075], [5.616, 1.142, 10.417], [9.491, 1.085, 6.195], [6.115, 3.882, 9.066], [8.904, 10.156, 5.744], [3.611, 9.394, 7.522], [0.962, 7.053, 5.756], [2.457, 3.047, 13.361], [1.001, 10.192, 9.199], [8.532, 9.953, 9.629], [3.694, 0.277, 13.936], [6.405, 5.092, 10.115], [7.053, 0.654, 12.955], [3.879, 7.791, 10.844], [8.875, 8.168, 7.469], [4.966, 9.235, 8.412], [0.256, 5.11, 7.789], [4.518, 6.424, 11.416], [1.482, 5.915, 15.001], [3.306, 9.262, 5.922], [1.07, 8.952, 10.274], [5.351, 0.106, 9.219], [8.444, 2.309, 5.975], [2.507, 6.508, 23.863], [2.428, 0.076, 20.28], [2.503, 1.259, 23.866], [6.862, 7.693, 16.08], [6.005, 8.948, 23.922], [9.747, 2.665, 19.528], [4.252, 1.299, 21.912], [8.58, 5.889, 17.522], [9.505, 5.137, 22.392], [4.255, 2.552, 23.496], [0.756, 7.801, 23.493], [9.547, 3.967, 17.914], [7.754, 7.801, 23.493], [3.968, 0.081, 18.114], [0.922, 6.294, 19.761], [9.444, 0.198, 20.311], [7.754, 1.301, 21.911], [0.755, 2.551, 23.494], [0.826, 1.418, 19.791], [2.506, 8.949, 23.925], [0.844, 5.013, 18.221], [0.756, 4.022, 22.105], [0.751, 1.3, 21.91], [2.505, 3.7, 23.923], [9.504, 6.505, 23.864], [7.752, 6.551, 21.909], [2.746, 7.316, 19.239], [3.767, 0.351, 15.956], [6.003, 6.508, 23.864], [9.505, 3.697, 23.917], [0.205, 8.061, 19.065], [2.507, 10.387, 22.397], [9.34, 9.461, 18.683], [6.005, 1.259, 23.866], [6.005, 5.138, 22.393], [5.848, 4.077, 15.854], [9.45, 5.512, 20.13], [7.662, 6.266, 19.46], [4.208, 1.205, 19.741], [7.754, 9.274, 22.106], [6.005, 10.388, 22.396], [9.506, 8.945, 23.917], [6.006, 3.699, 23.92], [7.684, 1.729, 19.774], [4.253, 6.549, 21.907], [7.844, 8.222, 19.204], [6.023, 0.226, 20.259], [5.555, 7.053, 18.467], [6.086, 5.306, 20.304], [4.255, 4.022, 22.106], [4.254, 7.8, 23.494], [7.943, 0.628, 18.149], [4.008, 4.822, 18.096], [7.755, 2.552, 23.494], [8.769, 7.244, 15.877], [6.558, 2.65, 17.003], [4.255, 9.272, 22.107], [2.483, 5.116, 20.375], [2.421, 3.696, 17.449], [4.238, 5.994, 19.681], [9.506, 10.387, 22.394], [0.759, 9.274, 22.107], [2.505, 5.137, 22.393], [7.754, 4.024, 22.105], [5.749, 0.94, 16.213], [8.488, 2.906, 16.227], [7.66, 3.544, 18.637], [3.301, 2.326, 16.242], [1.702, 10.255, 15.744], [9.505, 1.255, 23.866], [0.754, 6.548, 21.909], [8.28, 5.87, 14.259], [5.67, 2.264, 18.847], [0.532, 2.852, 16.983], [4.482, 0.896, 11.566], [9.262, 9.098, 16.639], [10.18, 1.052, 15.882], [0.44, 6.937, 15.754], [2.269, 6.874, 13.954], [0.451, 0.264, 18.183], [4.927, 6.354, 16.309], [6.461, 1.987, 13.646], [6.141, 9.353, 17.707], [4.48, 3.184, 14.03], [5.962, 4.603, 12.735], [1.104, 8.756, 13.89], [2.504, 2.453, 19.161], [2.62, 5.17, 15.902], [8.174, 3.613, 13.769], [2.143, 9.037, 17.973], [9.623, 1.176, 11.242], [4.13, 8.79, 16.341]]}, "structure_after_r2SCAN": {"cell_angstrom": [10.5, 10.5, 29.0], "elements": "O O O O Si O O Si O O O Si O O Si O O Si O O O O O O O O O O Si O Si O Si O O Si O Si O O O O Si O Si O O Si O O Si Si Si O O Si O O O O O Si Si O Si Si O Si Si Si O O O O O O O O O O Hf Hf Hf Hf Hf O Hf O O Hf Hf O O O O O O O O Hf O O O Hf Hf O Hf O O Hf Hf O Hf O O Hf O O O O O O Hf O O Hf Hf Hf O O Hf Hf Hf O Hf O O O O O O O O O O O O O La O O O La O La La O La O O La La La O", "tags": "01000010101100001000110010110110011101110110101010101000111111100011011021212121222121112212122222112212122111122221211112211211211122221111122111111111111111111111", "positions_angstrom": [[1.927, 1.31, 7.471], [9.234, 6.055, 11.606], [3.949, 4.829, 5.7], [0.362, 1.265, 5.35], [1.901, 1.433, 5.838], [4.692, 8.739, 5.216], [6.827, 6.903, 11.959], [2.369, 4.428, 5.83], [5.893, 9.812, 13.042], [0.579, 6.617, 7.273], [10.281, 7.966, 9.68], [5.816, 5.688, 11.494], [9.398, 4.539, 7.051], [5.057, 4.369, 7.9], [8.849, 8.543, 5.895], [2.846, 0.21, 5.323], [0.688, 9.632, 11.585], [0.757, 1.27, 8.587], [10.086, 7.746, 5.174], [2.122, 8.178, 5.694], [8.451, 0.372, 13.344], [0.21, 4.614, 14.237], [7.41, 8.107, 5.262], [7.438, 3.297, 8.276], [5.457, 2.64, 9.879], [5.612, 6.641, 6.509], [4.809, 8.116, 9.545], [2.276, 7.913, 10.152], [5.364, 5.053, 6.469], [8.744, 3.523, 11.123], [0.725, 3.523, 13.103], [6.166, 9.104, 7.334], [8.04, 3.655, 6.799], [0.65, 4.309, 11.692], [10.359, 5.068, 9.351], [9.156, 8.776, 8.912], [9.86, 1.13, 7.783], [4.368, 10.129, 12.574], [10.117, 2.342, 13.3], [0.622, 2.166, 9.85], [2.357, 2.89, 5.276], [8.988, 8.008, 13.48], [8.284, 6.777, 12.716], [6.804, 4.389, 5.988], [9.827, 4.704, 10.86], [1.598, 4.3, 7.285], [3.75, 8.762, 12.004], [5.981, 8.136, 6.026], [6.947, 0.91, 11.252], [1.528, 5.65, 5.075], [5.571, 1.122, 10.372], [9.491, 1.085, 6.195], [6.106, 3.863, 9.053], [8.904, 10.156, 5.744], [3.611, 9.394, 7.522], [0.962, 7.053, 5.756], [2.185, 2.974, 13.228], [0.955, 10.142, 9.067], [8.434, 9.924, 9.619], [3.492, 0.256, 13.738], [6.357, 5.106, 10.055], [6.935, 0.545, 12.916], [3.775, 7.733, 10.746], [8.875, 8.168, 7.469], [4.966, 9.235, 8.412], [0.256, 5.11, 7.789], [4.304, 6.305, 11.257], [1.163, 5.819, 14.83], [3.306, 9.262, 5.922], [1.021, 8.95, 10.173], [5.348, 0.13, 9.141], [8.444, 2.309, 5.975], [2.128, 6.311, 23.545], [2.054, -0.094, 19.971], [2.124, 1.062, 23.548], [6.543, 7.584, 15.838], [5.626, 8.751, 23.604], [9.367, 2.487, 19.282], [3.873, 1.101, 21.594], [8.243, 5.739, 17.237], [9.126, 4.94, 22.074], [3.876, 2.354, 23.178], [0.377, 7.603, 23.176], [9.208, 3.807, 17.685], [7.375, 7.604, 23.175], [3.596, -0.076, 17.839], [0.557, 6.129, 19.459], [9.067, 0.031, 20.016], [7.375, 1.104, 21.593], [0.376, 2.353, 23.176], [0.478, 1.261, 19.48], [2.126, 8.752, 23.607], [0.487, 4.88, 17.901], [0.378, 3.825, 21.788], [0.372, 1.102, 21.592], [2.126, 3.502, 23.605], [9.125, 6.308, 23.546], [7.373, 6.353, 21.591], [2.374, 7.13, 18.939], [3.409, 0.258, 15.749], [5.624, 6.31, 23.546], [9.126, 3.499, 23.599], [-0.168, 7.881, 18.769], [2.128, 10.19, 22.079], [8.982, 9.29, 18.428], [5.626, 1.061, 23.548], [5.626, 4.94, 22.075], [5.543, 3.951, 15.595], [9.084, 5.307, 19.807], [7.283, 6.089, 19.169], [3.836, 1.054, 19.456], [7.376, 9.076, 21.788], [5.626, 10.19, 22.078], [9.126, 8.748, 23.599], [5.626, 3.502, 23.602], [7.327, 1.562, 19.488], [3.874, 6.351, 21.589], [7.492, 8.043, 18.921], [5.647, 0.027, 19.935], [5.201, 6.891, 18.184], [5.712, 5.12, 20.003], [3.876, 3.824, 21.788], [3.876, 7.602, 23.176], [7.601, 0.487, 17.847], [3.7, 4.633, 17.818], [7.376, 2.354, 23.176], [8.448, 7.145, 15.696], [6.217, 2.513, 16.757], [3.876, 9.074, 21.789], [2.112, 4.927, 20.056], [2.071, 3.56, 17.2], [3.875, 5.815, 19.383], [9.128, 10.19, 22.076], [0.38, 9.076, 21.789], [2.126, 4.939, 22.075], [7.375, 3.826, 21.787], [5.396, 0.813, 15.977], [8.165, 2.785, 15.989], [7.294, 3.406, 18.372], [2.987, 2.23, 15.994], [1.366, 10.164, 15.462], [9.126, 1.058, 23.548], [0.375, 6.351, 21.591], [8.024, 5.844, 14.064], [5.313, 2.102, 18.58], [0.197, 2.639, 16.826], [4.388, 0.821, 11.448], [8.93, 8.998, 16.386], [9.766, 0.864, 15.674], [0.178, 6.892, 15.579], [1.93, 6.685, 13.697], [0.1, 0.074, 17.916], [4.596, 6.222, 16.02], [6.33, 1.89, 13.563], [5.767, 9.216, 17.473], [4.242, 3.002, 13.797], [5.761, 4.544, 12.614], [0.862, 8.635, 13.71], [2.167, 2.302, 18.901], [2.311, 5.072, 15.701], [7.941, 3.596, 13.648], [1.77, 8.839, 17.659], [9.512, 1.158, 11.185], [3.741, 8.64, 16.051]]}, "run_times": ["melt and quench of 2 cells with the learned potential PET-MAD, 64 runs (164 atoms): 2,375 to 5,383 s each on 4 vCPUs (AMD EPYC, Intel Xeon).", "r²SCAN relaxation, 128 runs (164 atoms): 133 to 978 s each on 16 vCPUs (AMD EPYC, Intel Xeon).", "HSE06 single point, 4 runs (164 atoms): 462 to 799 s each on 16 vCPUs (AMD EPYC, Intel Xeon)."]}